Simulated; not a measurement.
{"formula": "Rh2WO6", "space_group": "P4_2/mnm", "property": "effective masses", "method": {"name": "HSE06 with spin–orbit coupling and without phonons, as the bare bands' conductivity masses, averaged over each edge's carriers at 300 K", "program": "dft", "known_error": "In our tests on 15 crystals without moments and with gaps over 1 eV, HSE06's electron masses were typically 10% from the measured ones, while holes' are less sure."}, "notes": ["Coordinates of k are in the reciprocal axes of the conventional cell."], "caution": "Some of these results are doubtful; see the notes after them.", "structure": {"cell": {"a": 4.619, "c": 9.093}, "sites": [["Rh", "4e", 0, 0, 0.3318], ["W", "2a", 0, 0, 0], ["O", "4f", 0.2999, 0.2999, 0], ["O", "8j", 0.3041, 0.3041, 0.344]], "relaxed_in": "r²SCAN", "starting_structure": "a calculated one from the Materials Cloud three-dimensional crystals database, as copied in the data set Massive Atomic Diversity"}, "values": {"electron_mass_mₑ": 0.72, "electron_mass_in_the_lightest_direction_mₑ": 0.68, "electron_mass_in_the_heaviest_direction_mₑ": 0.8, "electron_density_of_states_mass_mₑ": 0.69, "effective_density_of_conduction_states_at_300_K_per_cm3": 1.5e+19, "hole_mass_mₑ": 2.3, "hole_mass_in_the_lightest_direction_mₑ": 1.8, "hole_mass_in_the_heaviest_direction_mₑ": 2.7, "hole_density_of_states_mass_mₑ": 5.5, "effective_density_of_valence_states_at_300_K_per_cm3": 3.3e+20}, "ground_state": {"method": "r²SCAN", "program": "dft", "energy_above_hull_meV_per_atom": 0, "magnetic_order": "none"}, "notes_on_the_results": {"notes": ["Electrons at 300 K, from the DFT code's levels in HSE06, with spin–orbit coupling. The sums are on a k-mesh of 4,000 points, which is filled where there are carriers. HSE06's levels were found at 33 distinct points, and give a gap of 1.21 eV. The electrons lie in one valley at Γ.", "Over all their valleys, the conductivity mass is 0.68 mₑ in the ab plane and 0.80 along c, with a harmonic mean of 0.72. The density-of-states mass is 0.69 mₑ, and so the complexity factor is 0.9, which is that mass over the conductivity mass's harmonic mean in all three directions, both unrounded, to the power 3/2. Among the calculated states within 0.1 eV of the edge, the next band lies at least 0.75 eV higher at the same wavevector.", "By our limits, HSE06 was made self-consistent on a thinned k-mesh here. In our tests such a mesh left light masses up to 7% off where the direct gap was under 0.8 eV.", "Holes at 300 K, from the DFT code's levels in HSE06, with spin–orbit coupling. The sums are on a k-mesh of 1,152 points, which is filled where there are carriers. HSE06's levels were found at 140 distinct points, and give a gap of 1.21 eV. The holes lie in four valleys near k = (0.25, 0.25, 0). Another maximum is 0.09 eV further from the gap, in one valley at Γ.", "Over all their valleys, the conductivity mass is 2.67 mₑ in the ab plane and 1.76 along c, with a harmonic mean of 2.28. The density-of-states mass is 5.55 mₑ, and so the complexity factor is 3.8, which is that mass over the conductivity mass's harmonic mean in all three directions, both unrounded, to the power 3/2. Among the calculated states within 0.1 eV of the edge and the valleys within 0.2 eV, the next band lies at least 0.22 eV lower at the same wavevector.", "HSE06 can misplace one valley against another by 0.1 eV. The assured values, the least that are left with any one moved that far, though none beyond 0.2 eV is moved towards the edge, are 4.79 mₑ for the density-of-states mass and 3.3 for the complexity factor. With such a move either way, of the farther valleys too, or with none, the conductivity mass is estimated at 1.65 to 1.76 mₑ in whichever direction is then lightest, and 2.58 to 2.67 in the heaviest.", "The remaining notes are on the crystal's structure and ground state.", "The ground state's bands, in r²SCAN, touch or overlap only slightly, and that functional can close a real gap."]}, "run_times": {"this_property": ["HSE06 single point with band energies (18 atoms, 72 k-points, bands at 1 k-point): 19 s on 16 vCPUs (AMD EPYC).", "r²SCAN single point with band energies, 2 runs (18 atoms, 75 k-points, bands at 30 k-points): 7 to 13 s each on 4 vCPUs (AMD EPYC).", "HSE06+SOC single point with band energies, 29 runs (18 atoms, 75 k-points): from 1.7 min (bands at 5 k-points) to 2.8 min (bands at 8 k-points) on 32 vCPUs (AMD EPYC), summing to 65 min.", "Together these used 35 vCPU-hours."]}}